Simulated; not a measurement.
{"formula": "ScZr6Rh2", "space_group": "C2/m", "property": "optical response and colour of a metal", "method": {"name": "r²SCAN", "program": "dft", "known_error": "In our tests on 21 metals, its reflectance near 633 nm missed the measured one by 4 percentage points in the median, but by 19 to 28 in copper, TiN and AuAl₂, and in an earlier test by 38 in VN."}, "notes": ["The spectrum is that of independent particles, without local fields or spin–orbit coupling. The free electrons' damping isn't calculated, but taken as 0.1 eV. The transitions between bands are smeared by 0.1 eV, and their lifetimes, which would smooth peaks and dips, are left out.", "A reflectance is a flat surface's at normal incidence, and the colour is that of its mirror reflection in daylight. They and ε are means over polarisations. The film is free-standing and has that mean ε, and the sunlight is AM1.5G. The sphere is far smaller than the wavelength, and a value for a range is a mean over photon energy.", "The lowest plasmon is taken as the first energy at which ε₁ rises through zero with an ε₂ under 2, or under 5 if that zero is sharp. The strongest peak of energy loss can lie far higher. Over 8 eV ε₁ often grazes zero, so the plasmon can be many eV wide, and another zero could have counted. Its energy hasn't been tested against measurement."], "values": {"unscreened_plasma_energy_of_free_electrons_eV": 3.25, "least_unscreened_plasma_energy_over_polarisations_eV": 2.54, "polarisation_of_plasmon_and_onset": "in the direction in which the crystal conducts best", "lowest_plasmon_eV": 16.28, "interband_onset_eV": null, "reflectance_percent": {"450 nm": 53, "550 nm": 57, "633 nm": 59, "650 nm": 60}, "permittivity_at_633_nm": {"ε1": -3.7, "ε2": 24}, "interband_ε2": {"0.5 eV": 93, "0.75 eV": 62, "1 eV": 44, "1.25 eV": 36, "1.5 eV": 29, "2 eV": 23, "3 eV": 14, "5 eV": 10}, "plasmonic_quality_−ε1/ε2_at_633_nm": 0.15, "colour_CIELAB": {"L*": 81, "a*": 0, "b*": 4, "C*": 4}, "sunlight_absorbed_by_an_opaque_piece_percent": 38, "daylight_through_a_10_nm_film_percent": 21, "width_of_hyperbolic_range_eV": 0.0, "absorption_of_a_small_sphere_in_water_um2_per_um3": {"400 to 700 nm": 15, "700 to 1350 nm": 4.4}, "mean_interband_ε2_from_800_to_2500_nm": 49}, "structure": {"cell": {"a": 10.994, "b": 3.399, "c": 10.453, "beta": 108.29}, "sites": [["Sc", "2a", 0, 0, 0], ["Zr", "4i", 0.0189, 0, 0.3239], ["Zr", "4i", 0.311, 0, 0.1227], ["Zr", "4i", 0.3267, 0, 0.4275], ["Rh", "4i", 0.3382, 0, 0.7831]], "relaxed_in": "r²SCAN", "starting_structure": "a calculated one from the Alexandria database"}, "ground_state": {"method": "r²SCAN", "program": "dft", "energy_above_hull_meV_per_atom": 52, "magnetic_order": "none"}, "notes_on_the_results": {"notes": ["The free electrons' plasma energy is 3.25 eV (4.2 along b, 2.8 at 36° from a and 2.5 at 17° from c). The plasmon is given for light polarised in the direction in which the crystal conducts best. That polarisation's ε₁ first rises through zero at 3.31 eV, but with an ε₂ of 11 that is too damped to count as a plasmon. The lowest zero that is sharp, or has little loss, is the plasmon at 16.28 eV.", "For light polarised in the direction in which the crystal conducts best, the ε₂ of the transitions between bands is already over 1 at 0.3 eV, the lowest energy that is looked at, so no onset is given. A clear window, in which it stays under 1 just above the plasmon, is looked for only where the plasmon lies under 5 eV.", "At 633 nm, depending on the polarisation, the reflectance runs from 58 to 61%, a contrast of 3 points.", "The absorption of a small sphere of it in water has no strong, clear peak between 0.5 and 5 eV, but rises to 54 μm² per μm³ by 5 eV. The sphere's plasmon needs ε₁ near −3.5 and a small ε₂.", "From 3.31 eV to 3.81 eV, ε₁ is negative for one polarisation and positive for another, and that is the widest of several such stretches. But to count as hyperbolic it has to be larger in size than ε₂ in both, and no such range is 0.05 eV wide. Within that stretch it comes nearest at 3.44 eV, where ε is −1.5 + 13i at 35° from c and 0.85 + 12i along b."]}, "run_times": {"this_property": ["r²SCAN single point with independent-particle optics (9 atoms, 400 k-points, 100-point k-mesh for the optics, 160 bands, k·p interpolation between the k-points): 42 s on 16 vCPUs (AMD EPYC)."]}}